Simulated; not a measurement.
{"series": "dissociative adsorption, as the crystal changes (reaction: BH₃(g) → BH₂* + H*; face: (001)-2×1; cover of the other sites: none; strain: that of growth on Ge; at the two atoms of one dimer (bare Ge and bare Ge))", "what_changes": "the crystal", "about": "These values are gathered from the members' own records, and the series may have further members that aren't given here. A pair of members is compared in the methods that have both. The methods disagree on it if two put it in opposite orders, each by more than any stated margin, and it's otherwise too close to tell if one is within that margin. Signs are counted likewise. A percentage is null where the mean size is within the margin. Agreement between methods doesn't show that they're right.", "quantities": [{"quantity": "the barrier from the lowest earlier minimum on the surface to the saddle, in eV", "methods_and_checks": ["Plane-wave PAW DFT on slabs in the DFT code, with no zero-point terms. A learned potential proposed the structures, r²SCAN+rVV10 converged them, and any other method is a single point on those. This sort of step missed our check against measurements. Against 3 measured activation energies of hydrides' and HCl's sticking on Si(001) and Ge(001), with zero-point terms added and the lowest of our mechanisms for each, r²SCAN+rVV10 was off by 0.33 eV on average (98% of their mean size), and too low in each. On the same structures the error was 0.26 eV (77%) in HSE06-D3(BJ), 0.21 eV (62%) in rev-vdW-DF2, 0.19 eV (57%) in RPBE. An apparent activation energy of sticking is only a rough measure of the saddle's energy from the gas. RPBE has no dispersion term, so can put a state that dispersion binds, as it does a large adsorbed molecule, far too high. The methods' agreement is therefore also counted without it."], "members": [{"member": "Ge", "note": "Its own record lists a doubt. In its lowest product a fragment is also bonded to a further atom of the surface, and other members may have missed such a form.", "r²SCAN+rVV10": 0.13, "HSE06-D3(BJ)": 0.14, "rev-vdW-DF2": 0.18, "RPBE": 0.18}, {"member": "Ge₀.₈₇₅Sn₀.₁₂₅", "note": "Its own record lists a doubt.", "r²SCAN+rVV10": 0.14, "HSE06-D3(BJ)": 0.14, "rev-vdW-DF2": 0.19, "RPBE": 0.2}], "agreement": {"margin": 0.03, "all methods but RPBE": {"on_each_member's_sign": {"agree": 2, "disagree": 0}, "on_each_pair's_order": {"agree": 0, "disagree": 0, "too_close_to_tell": 1}}, "all methods": {"on_each_member's_sign": {"agree": 2, "disagree": 0}, "on_each_pair's_order": {"agree": 0, "disagree": 0, "too_close_to_tell": 1}}, "HSE06-D3(BJ) against r²SCAN+rVV10": {"on_each_member's_sign": {"agree": 2, "disagree": 0}, "on_each_pair's_order": {"agree": 0, "disagree": 0, "too_close_to_tell": 1}, "mean_difference": 0.005, "mean_absolute_difference_as_percent_of_the_mean_size": 3.7, "mean_absolute_difference_in_changes_between_members_as_percent_of_their_mean_size": null}, "rev-vdW-DF2 against r²SCAN+rVV10": {"on_each_member's_sign": {"agree": 2, "disagree": 0}, "on_each_pair's_order": {"agree": 0, "disagree": 0, "too_close_to_tell": 1}, "mean_difference": 0.05, "mean_absolute_difference_as_percent_of_the_mean_size": 37.0, "mean_absolute_difference_in_changes_between_members_as_percent_of_their_mean_size": null}, "RPBE against r²SCAN+rVV10": {"on_each_member's_sign": {"agree": 2, "disagree": 0}, "on_each_pair's_order": {"agree": 0, "disagree": 0, "too_close_to_tell": 1}, "mean_difference": 0.055, "mean_absolute_difference_as_percent_of_the_mean_size": 40.7, "mean_absolute_difference_in_changes_between_members_as_percent_of_their_mean_size": null}}}, {"quantity": "the largest rise on the whole way from the reactants to the products, any desorption included, in eV", "methods_and_checks": ["Plane-wave PAW DFT on slabs in the DFT code, with no zero-point terms. A learned potential proposed the structures, r²SCAN+rVV10 converged them, and any other method is a single point on those. This sort of step missed our check against measurements. Against 3 measured activation energies of hydrides' and HCl's sticking on Si(001) and Ge(001), with zero-point terms added and the lowest of our mechanisms for each, r²SCAN+rVV10 was off by 0.33 eV on average (98% of their mean size), and too low in each. On the same structures the error was 0.26 eV (77%) in HSE06-D3(BJ), 0.21 eV (62%) in rev-vdW-DF2, 0.19 eV (57%) in RPBE. An apparent activation energy of sticking is only a rough measure of the saddle's energy from the gas. RPBE has no dispersion term, so can put a state that dispersion binds, as it does a large adsorbed molecule, far too high. The methods' agreement is therefore also counted without it."], "members": [{"member": "Ge", "note": "Its own record lists a doubt. In its lowest product a fragment is also bonded to a further atom of the surface, and other members may have missed such a form.", "r²SCAN+rVV10": 0.13, "HSE06-D3(BJ)": 0.14, "rev-vdW-DF2": 0.18, "RPBE": 0.18}, {"member": "Ge₀.₈₇₅Sn₀.₁₂₅", "note": "Its own record lists a doubt.", "r²SCAN+rVV10": 0.14, "HSE06-D3(BJ)": 0.14, "rev-vdW-DF2": 0.19, "RPBE": 0.2}], "agreement": {"margin": 0.03, "all methods but RPBE": {"on_each_member's_sign": {"agree": 2, "disagree": 0}, "on_each_pair's_order": {"agree": 0, "disagree": 0, "too_close_to_tell": 1}}, "all methods": {"on_each_member's_sign": {"agree": 2, "disagree": 0}, "on_each_pair's_order": {"agree": 0, "disagree": 0, "too_close_to_tell": 1}}, "HSE06-D3(BJ) against r²SCAN+rVV10": {"on_each_member's_sign": {"agree": 2, "disagree": 0}, "on_each_pair's_order": {"agree": 0, "disagree": 0, "too_close_to_tell": 1}, "mean_difference": 0.005, "mean_absolute_difference_as_percent_of_the_mean_size": 3.7, "mean_absolute_difference_in_changes_between_members_as_percent_of_their_mean_size": null}, "rev-vdW-DF2 against r²SCAN+rVV10": {"on_each_member's_sign": {"agree": 2, "disagree": 0}, "on_each_pair's_order": {"agree": 0, "disagree": 0, "too_close_to_tell": 1}, "mean_difference": 0.05, "mean_absolute_difference_as_percent_of_the_mean_size": 37.0, "mean_absolute_difference_in_changes_between_members_as_percent_of_their_mean_size": null}, "RPBE against r²SCAN+rVV10": {"on_each_member's_sign": {"agree": 2, "disagree": 0}, "on_each_pair's_order": {"agree": 0, "disagree": 0, "too_close_to_tell": 1}, "mean_difference": 0.055, "mean_absolute_difference_as_percent_of_the_mean_size": 40.7, "mean_absolute_difference_in_changes_between_members_as_percent_of_their_mean_size": null}}}, {"quantity": "the saddle's energy from the gas, in eV", "methods_and_checks": ["Plane-wave PAW DFT on slabs in the DFT code, with no zero-point terms. A learned potential proposed the structures, r²SCAN+rVV10 converged them, and any other method is a single point on those. This sort of step missed our check against measurements. Against 3 measured activation energies of hydrides' and HCl's sticking on Si(001) and Ge(001), with zero-point terms added and the lowest of our mechanisms for each, r²SCAN+rVV10 was off by 0.33 eV on average (98% of their mean size), and too low in each. On the same structures the error was 0.26 eV (77%) in HSE06-D3(BJ), 0.21 eV (62%) in rev-vdW-DF2, 0.19 eV (57%) in RPBE. An apparent activation energy of sticking is only a rough measure of the saddle's energy from the gas. RPBE has no dispersion term, so can put a state that dispersion binds, as it does a large adsorbed molecule, far too high. The methods' agreement is therefore also counted without it."], "members": [{"member": "Ge", "note": "Its own record lists a doubt. In its lowest product a fragment is also bonded to a further atom of the surface, and other members may have missed such a form.", "r²SCAN+rVV10": -1.35, "HSE06-D3(BJ)": -1.31, "rev-vdW-DF2": -1.01, "RPBE": -0.69}, {"member": "Ge₀.₈₇₅Sn₀.₁₂₅", "note": "Its own record lists a doubt.", "r²SCAN+rVV10": -1.33, "HSE06-D3(BJ)": -1.28, "rev-vdW-DF2": -0.97, "RPBE": -0.67}], "agreement": {"margin": 0.03, "all methods but RPBE": {"on_each_member's_sign": {"agree": 2, "disagree": 0}, "on_each_pair's_order": {"agree": 0, "disagree": 0, "too_close_to_tell": 1}}, "all methods": {"on_each_member's_sign": {"agree": 2, "disagree": 0}, "on_each_pair's_order": {"agree": 0, "disagree": 0, "too_close_to_tell": 1}}, "HSE06-D3(BJ) against r²SCAN+rVV10": {"on_each_member's_sign": {"agree": 2, "disagree": 0}, "on_each_pair's_order": {"agree": 0, "disagree": 0, "too_close_to_tell": 1}, "mean_difference": 0.045, "mean_absolute_difference_as_percent_of_the_mean_size": 3.4, "mean_absolute_difference_in_changes_between_members_as_percent_of_their_mean_size": null}, "rev-vdW-DF2 against r²SCAN+rVV10": {"on_each_member's_sign": {"agree": 2, "disagree": 0}, "on_each_pair's_order": {"agree": 0, "disagree": 0, "too_close_to_tell": 1}, "mean_difference": 0.35, "mean_absolute_difference_as_percent_of_the_mean_size": 26.1, "mean_absolute_difference_in_changes_between_members_as_percent_of_their_mean_size": null}, "RPBE against r²SCAN+rVV10": {"on_each_member's_sign": {"agree": 2, "disagree": 0}, "on_each_pair's_order": {"agree": 0, "disagree": 0, "too_close_to_tell": 1}, "mean_difference": 0.66, "mean_absolute_difference_as_percent_of_the_mean_size": 49.3, "mean_absolute_difference_in_changes_between_members_as_percent_of_their_mean_size": null}}}, {"quantity": "the adsorption energy, in eV", "methods_and_checks": ["Plane-wave PAW DFT on slabs in the DFT code, with no zero-point terms. A learned potential proposed the structures, r²SCAN+rVV10 converged them, and any other method is a single point on those. This sort of step missed our check against measurements. Against 3 measured activation energies of hydrides' and HCl's sticking on Si(001) and Ge(001), with zero-point terms added and the lowest of our mechanisms for each, r²SCAN+rVV10 was off by 0.33 eV on average (98% of their mean size), and too low in each. On the same structures the error was 0.26 eV (77%) in HSE06-D3(BJ), 0.21 eV (62%) in rev-vdW-DF2, 0.19 eV (57%) in RPBE. An apparent activation energy of sticking is only a rough measure of the saddle's energy from the gas. RPBE has no dispersion term, so can put a state that dispersion binds, as it does a large adsorbed molecule, far too high. The methods' agreement is therefore also counted without it."], "members": [{"member": "Ge", "note": "Its own record lists a doubt. In its lowest product a fragment is also bonded to a further atom of the surface, and other members may have missed such a form.", "r²SCAN+rVV10": -1.48, "HSE06-D3(BJ)": -1.45, "rev-vdW-DF2": -1.18, "RPBE": -0.88}, {"member": "Ge₀.₈₇₅Sn₀.₁₂₅", "note": "Its own record lists a doubt.", "r²SCAN+rVV10": -1.46, "HSE06-D3(BJ)": -1.42, "rev-vdW-DF2": -1.17, "RPBE": -0.87}], "agreement": {"margin": 0.03, "all methods but RPBE": {"on_each_member's_sign": {"agree": 2, "disagree": 0}, "on_each_pair's_order": {"agree": 0, "disagree": 0, "too_close_to_tell": 1}}, "all methods": {"on_each_member's_sign": {"agree": 2, "disagree": 0}, "on_each_pair's_order": {"agree": 0, "disagree": 0, "too_close_to_tell": 1}}, "HSE06-D3(BJ) against r²SCAN+rVV10": {"on_each_member's_sign": {"agree": 2, "disagree": 0}, "on_each_pair's_order": {"agree": 0, "disagree": 0, "too_close_to_tell": 1}, "mean_difference": 0.035, "mean_absolute_difference_as_percent_of_the_mean_size": 2.4, "mean_absolute_difference_in_changes_between_members_as_percent_of_their_mean_size": null}, "rev-vdW-DF2 against r²SCAN+rVV10": {"on_each_member's_sign": {"agree": 2, "disagree": 0}, "on_each_pair's_order": {"agree": 0, "disagree": 0, "too_close_to_tell": 1}, "mean_difference": 0.295, "mean_absolute_difference_as_percent_of_the_mean_size": 20.1, "mean_absolute_difference_in_changes_between_members_as_percent_of_their_mean_size": null}, "RPBE against r²SCAN+rVV10": {"on_each_member's_sign": {"agree": 2, "disagree": 0}, "on_each_pair's_order": {"agree": 0, "disagree": 0, "too_close_to_tell": 1}, "mean_difference": 0.595, "mean_absolute_difference_as_percent_of_the_mean_size": 40.5, "mean_absolute_difference_in_changes_between_members_as_percent_of_their_mean_size": null}}}, {"quantity": "the reaction energy, in eV", "methods_and_checks": ["Plane-wave PAW DFT on slabs in the DFT code, with no zero-point terms. A learned potential proposed the structures, r²SCAN+rVV10 converged them, and any other method is a single point on those. This sort of step missed our check against measurements. Against 3 measured activation energies of hydrides' and HCl's sticking on Si(001) and Ge(001), with zero-point terms added and the lowest of our mechanisms for each, r²SCAN+rVV10 was off by 0.33 eV on average (98% of their mean size), and too low in each. On the same structures the error was 0.26 eV (77%) in HSE06-D3(BJ), 0.21 eV (62%) in rev-vdW-DF2, 0.19 eV (57%) in RPBE. An apparent activation energy of sticking is only a rough measure of the saddle's energy from the gas. RPBE has no dispersion term, so can put a state that dispersion binds, as it does a large adsorbed molecule, far too high. The methods' agreement is therefore also counted without it."], "members": [{"member": "Ge", "note": "Its own record lists a doubt. In its lowest product a fragment is also bonded to a further atom of the surface, and other members may have missed such a form.", "r²SCAN+rVV10": -1.68, "HSE06-D3(BJ)": -1.65, "rev-vdW-DF2": -1.35, "RPBE": -0.98}, {"member": "Ge₀.₈₇₅Sn₀.₁₂₅", "note": "Its own record lists a doubt.", "r²SCAN+rVV10": -1.44, "HSE06-D3(BJ)": -1.4, "rev-vdW-DF2": -1.14, "RPBE": -0.81}], "agreement": {"margin": 0.03, "all methods but RPBE": {"on_each_member's_sign": {"agree": 2, "disagree": 0}, "on_each_pair's_order": {"agree": 1, "disagree": 0}}, "all methods": {"on_each_member's_sign": {"agree": 2, "disagree": 0}, "on_each_pair's_order": {"agree": 1, "disagree": 0}}, "HSE06-D3(BJ) against r²SCAN+rVV10": {"on_each_member's_sign": {"agree": 2, "disagree": 0}, "on_each_pair's_order": {"agree": 1, "disagree": 0}, "mean_difference": 0.035, "mean_absolute_difference_as_percent_of_the_mean_size": 2.2, "mean_absolute_difference_in_changes_between_members_as_percent_of_their_mean_size": 4.2}, "rev-vdW-DF2 against r²SCAN+rVV10": {"on_each_member's_sign": {"agree": 2, "disagree": 0}, "on_each_pair's_order": {"agree": 1, "disagree": 0}, "mean_difference": 0.315, "mean_absolute_difference_as_percent_of_the_mean_size": 20.2, "mean_absolute_difference_in_changes_between_members_as_percent_of_their_mean_size": 12.5}, "RPBE against r²SCAN+rVV10": {"on_each_member's_sign": {"agree": 2, "disagree": 0}, "on_each_pair's_order": {"agree": 1, "disagree": 0}, "mean_difference": 0.665, "mean_absolute_difference_as_percent_of_the_mean_size": 42.6, "mean_absolute_difference_in_changes_between_members_as_percent_of_their_mean_size": 29.2}}}]}